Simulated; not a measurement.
{"material": "amorphous SiO₂/largely crystalline HfO₂ with an oxide layer of 75% Sn and 25% Ti", "family": "dipole layers between amorphous silica and largely crystalline hafnia", "design": {"dopant": "Ti", "codopant": "Sn", "share": 75}, "added_cations_1e14_per_cm2": {"Sn": 5.44, "Ti": 1.81}, "method": "Learned potentials made this structure. NEP89 quenched the two films, and PET-MAD relaxed them, and then, with every mass set to 25 u, melted the middle of the stack at 5000 K, held it at 3200 K for 4.5 ps, cooled it to 1400 K in 9 ps and then to 100 K, and relaxed it. r²SCAN at 500 eV (PAW, Γ point, dipole correction) then relaxed it for up to 12 steps, towards 0.12 eV/Å. Atoms tagged 0 stayed where the potentials put them, and those tagged 2 moved as one body. The undoped stacks' and crystalline oxides' values were calculated beforehand in the DFT code, with the same PAW files. A threshold shift is the vacuum step of a blank, which is the same stack with a layer of HfO₂, less this stack's.", "check_against_measurements": "This method missed its check: for six elements, differences between mean shifts were 0.32 V off, where 0.25 was allowed and predicting no change gives 0.44. That supports a large change's direction, and not its size. The other quantities are unchecked. No measured shift was compared for Sn. Measured with Ti alone, in other stacks: about +0.25 V for 1 nm of its oxide (Maeng et al., Applied Physics Letters 96, 082905, 2010).", "limits": "There is no silicon channel, gate metal or fixed charge, and the layer was put at the interface by hand. The potentials have no explicit long-range electrostatics. PET-MAD's energies favour large dipoles more than r²SCAN's do, so it probably exaggerates differences between layers. The slab's free faces can set its gap. The melt's height is fixed by an assumed volume for each oxide, which the added thickness mostly repeats.", "note": "This is one small glass. Its step scatters from glass to glass by 0.6 to 1.2 V, depending on the layer, so only the mean of many is a prediction. A state's shares are as the DFT code divides it among the atoms, and another division would give other shares.", "zero_of_the_shifts": "The blank only adds HfO₂ to HfO₂, which should shift nothing, yet its vacuum step lies 0.26 ± 0.05 V from that of the stack with no layer, for an unknown cause. So the zero of these shifts is unsure by about that much, and those from the blank were mostly more negative than the measured ones. This layer's mean shift is negative from the blank and positive from the stack with no layer, so the calculation doesn't show which way it moves a threshold.", "threshold_shift_of_all_cells_V": {"mean": -0.177, "standard_error": 0.064, "cells": 120, "mean_from_the_stack_with_no_layer": 0.059}, "r2SCAN": {"vacuum_step_hafnia_less_silica_eV": -3.188, "slab_gap_eV": 1.626, "highest_filled_state_shares": {"O": 0.96, "Si": 0.02, "Hf": 0.0, "Sn": 0.01, "Ti": 0.01}, "lowest_empty_state_shares": {"O": 0.3, "Si": 0.0, "Hf": 0.04, "Sn": 0.11, "Ti": 0.54}, "threshold_shift_V": 1.77, "largest_force_left_eV_per_angstrom": 0.073, "dopants": {"Sn": {"effective_coordination_number": 4.83, "oxygen_bond_angstrom": 2.033, "share_of_its_oxygens_on_Si": 0.38, "share_of_its_oxygens_on_Hf": 0.54}, "Ti": {"effective_coordination_number": 5.16, "oxygen_bond_angstrom": 1.939, "share_of_its_oxygens_on_Si": 0.25, "share_of_its_oxygens_on_Hf": 0.83}}, "Si_O_Si_bridges": 41, "oxygens_on_one_Si": 16, "O_O_bonds": 0}, "structure_from_the_learned_potentials": {"cell_angstrom": [10.5, 10.5, 29.0], "elements": "O O O O O O Si O O O O O Si Si O O Si O O Si O O Si Si O O O Si O Si Si O O O O O Si O O O Si O O Si Si Si O Si Si Si Si Si O O Si Si O O O O O Si O O Si O O O O O O O Hf O Hf Hf O Hf Hf Hf O Hf O O O O O O O Hf Hf O Hf Hf O O O O Hf O O O Hf O O O O Hf O O O O O Hf O O O Hf Hf Hf O Hf O O O Hf Hf O O O O O O O O O O Hf Hf O O O Hf O Sn O Sn O O Ti O Sn Sn O Sn O Sn O Ti O O O O O O O O O", "tags": "110111010000111101000011111101010110011010100010111110011111100110000001211121212222122121212111212211212112111221112111122221221122122221211122111111111111111111111111", "positions_angstrom": [[6.72, 3.766, 10.894], [1.329, 8.716, 18.995], [5.738, 10.232, 6.153], [2.904, 10.424, 13.204], [3.581, 5.644, 12.825], [4.884, 2.12, 9.755], [6.43, 6.566, 7.382], [5.951, 6.434, 13.729], [1.25, 0.537, 7.266], [0.655, 1.933, 5.146], [3.642, 8.702, 6.591], [6.142, 5.999, 8.903], [5.596, 2.643, 11.121], [4.815, 6.361, 9.848], [10.073, 1.27, 8.934], [1.013, 0.681, 11.636], [0.728, 7.141, 7.782], [2.269, 1.953, 9.256], [9.621, 7.134, 5.236], [8.644, 1.46, 8.121], [10.139, 5.967, 7.54], [3.02, 0.403, 5.473], [3.36, 4.442, 11.711], [6.643, 0.963, 13.303], [9.867, 9.682, 15.145], [8.826, 5.136, 10.308], [9.773, 7.97, 11.143], [4.688, 6.847, 12.83], [0.461, 9.756, 5.041], [2.28, 10.204, 11.715], [0.999, 1.764, 8.303], [0.984, 6.101, 11.325], [2.16, 6.698, 7.13], [1.128, 7.63, 9.238], [9.298, 2.849, 11.314], [4.944, 6.432, 6.667], [1.363, 0.512, 5.65], [7.989, 2.682, 9.0], [6.555, 2.312, 14.193], [7.773, 0.113, 7.894], [3.674, 1.118, 9.405], [8.379, 9.39, 5.724], [4.456, 3.275, 12.076], [7.14, 9.61, 6.781], [4.124, 10.233, 6.531], [3.674, 7.267, 7.302], [5.015, 4.256, 16.204], [10.28, 2.947, 6.131], [0.847, 7.644, 10.811], [7.485, 6.651, 14.158], [8.367, 9.539, 14.567], [8.247, 3.627, 10.337], [5.162, 7.091, 11.275], [0.056, 8.493, 7.187], [9.87, 8.713, 5.734], [4.099, 9.713, 14.002], [8.072, 0.236, 13.508], [1.892, 8.662, 11.502], [2.558, 5.86, 16.309], [8.046, 8.134, 13.805], [8.325, 5.544, 13.311], [9.252, 5.818, 6.184], [8.962, 2.128, 6.669], [6.349, 1.367, 11.777], [3.455, 0.902, 16.542], [9.746, 4.379, 5.54], [3.961, 7.389, 8.897], [6.796, 8.162, 7.445], [7.65, 5.815, 6.589], [4.055, 0.388, 8.024], [0.745, 3.134, 7.446], [3.42, 0.075, 10.61], [5.142, 6.533, 22.429], [8.982, 6.424, 20.34], [0.459, 2.442, 12.219], [6.695, 4.298, 20.011], [5.142, 2.649, 23.902], [5.241, 6.72, 18.325], [3.392, 3.945, 23.532], [5.781, 9.509, 16.975], [1.642, 2.649, 23.905], [6.893, 9.196, 23.53], [10.392, 0.166, 22.144], [6.892, 2.695, 21.948], [3.601, 7.804, 19.003], [5.145, 7.901, 23.9], [5.142, 10.341, 23.954], [5.531, 10.345, 13.677], [3.39, 2.694, 21.948], [10.375, 4.601, 20.03], [3.392, 9.195, 23.53], [6.684, 2.872, 18.353], [6.89, 3.945, 23.532], [10.073, 7.975, 19.801], [8.82, 9.263, 20.341], [8.193, 1.191, 20.313], [3.392, 0.167, 22.141], [1.284, 3.189, 16.889], [8.64, 6.531, 22.43], [10.396, 7.945, 21.944], [6.204, 8.47, 18.878], [9.923, 5.334, 16.004], [10.392, 9.193, 23.531], [1.895, 0.686, 20.103], [3.393, 5.418, 22.143], [7.615, 6.48, 15.767], [3.398, 2.126, 17.962], [1.642, 6.531, 22.428], [4.906, 3.161, 19.924], [10.076, 0.585, 17.96], [6.898, 0.343, 18.32], [8.643, 7.9, 23.901], [8.642, 10.342, 23.959], [7.034, 9.888, 20.12], [1.681, 3.5, 19.835], [9.282, 8.17, 17.826], [10.393, 2.693, 21.95], [8.709, 6.311, 17.359], [2.045, 6.746, 18.125], [1.272, 1.862, 18.497], [0.083, 5.931, 18.437], [5.143, 1.282, 22.43], [3.393, 7.944, 21.946], [1.642, 5.091, 23.955], [5.142, 5.091, 23.957], [3.368, 4.465, 20.207], [1.642, 1.281, 22.432], [8.644, 2.65, 23.905], [3.942, 9.969, 15.639], [3.574, 5.315, 18.446], [8.638, 5.091, 23.958], [6.891, 5.417, 22.143], [1.662, 6.113, 20.342], [6.896, 7.946, 21.945], [1.642, 7.899, 23.899], [6.895, 0.169, 22.142], [1.643, 10.34, 23.958], [3.169, 9.645, 19.813], [10.391, 3.945, 23.534], [4.083, 10.326, 18.144], [5.069, 0.467, 20.318], [1.861, 0.396, 16.975], [8.644, 1.282, 22.433], [10.39, 5.417, 22.144], [3.012, 3.922, 15.914], [7.06, 5.606, 18.407], [0.261, 9.507, 16.878], [1.161, 7.763, 16.474], [8.529, 3.991, 20.392], [0.93, 6.229, 15.123], [8.43, 2.756, 16.468], [6.386, 2.868, 16.038], [8.479, 1.779, 18.42], [3.866, 5.086, 10.269], [9.554, 6.147, 11.906], [4.068, 8.155, 13.574], [10.287, 3.395, 15.579], [0.206, 6.839, 13.732], [5.102, 1.625, 18.732], [1.95, 3.667, 11.786], [5.294, 1.257, 16.716], [10.043, 2.998, 18.738], [10.25, 2.274, 14.035], [5.207, 5.798, 20.38], [3.254, 2.022, 15.345], [5.176, 7.659, 16.646], [1.439, 4.425, 14.604], [7.322, 9.659, 15.815]]}, "structure_after_r2SCAN": {"cell_angstrom": [10.5, 10.5, 29.0], "elements": "O O O O O O Si O O O O O Si Si O O Si O O Si O O Si Si O O O Si O Si Si O O O O O Si O O O Si O O Si Si Si O Si Si Si Si Si O O Si Si O O O O O Si O O Si O O O O O O O Hf O Hf Hf O Hf Hf Hf O Hf O O O O O O O Hf Hf O Hf Hf O O O O Hf O O O Hf O O O O Hf O O O O O Hf O O O Hf Hf Hf O Hf O O O Hf Hf O O O O O O O O O O Hf Hf O O O Hf O Sn O Sn O O Ti O Sn Sn O Sn O Sn O Ti O O O O O O O O O", "tags": "110111010000111101000011111101010110011010100010111110011111100110000001211121212222122121212111212211212112111221112111122221221122122221211122111111111111111111111111", "positions_angstrom": [[6.744, 3.595, 11.024], [1.21, 8.038, 19.08], [5.738, 10.232, 6.153], [2.883, 10.202, 13.207], [3.5, 5.47, 12.78], [4.897, 2.012, 9.811], [6.43, 6.566, 7.382], [5.909, 6.087, 13.667], [1.25, 0.537, 7.266], [0.655, 1.933, 5.146], [3.642, 8.702, 6.591], [6.142, 5.999, 8.903], [5.596, 2.488, 11.191], [4.787, 6.298, 9.816], [10.073, 1.281, 8.939], [1.008, 0.515, 11.613], [0.728, 7.141, 7.782], [2.267, 1.909, 9.276], [9.621, 7.134, 5.236], [8.644, 1.46, 8.121], [10.139, 5.967, 7.54], [3.02, 0.403, 5.473], [3.33, 4.294, 11.642], [6.591, 0.685, 13.354], [9.758, 9.24, 15.198], [8.776, 5.032, 10.268], [9.805, 7.814, 11.291], [4.658, 6.608, 12.794], [0.461, 9.756, 5.041], [2.285, 10.046, 11.693], [0.999, 1.764, 8.303], [0.998, 5.941, 11.228], [2.16, 6.698, 7.13], [1.07, 7.625, 9.253], [9.334, 2.782, 11.339], [4.944, 6.432, 6.667], [1.363, 0.512, 5.65], [7.946, 2.62, 9.029], [6.515, 2.009, 14.294], [7.773, 0.113, 7.894], [3.661, 1.056, 9.421], [8.379, 9.39, 5.724], [4.426, 3.148, 12.089], [7.14, 9.61, 6.781], [4.124, 10.233, 6.531], [3.674, 7.267, 7.302], [4.926, 3.728, 16.371], [10.28, 2.947, 6.131], [0.848, 7.515, 10.824], [7.45, 6.272, 14.07], [8.266, 9.144, 14.572], [8.232, 3.517, 10.369], [5.136, 6.958, 11.274], [0.056, 8.493, 7.187], [9.87, 8.713, 5.734], [4.039, 9.429, 13.993], [7.988, -0.104, 13.579], [1.93, 8.495, 11.512], [2.497, 5.322, 16.335], [7.992, 7.772, 13.754], [8.344, 5.229, 13.224], [9.252, 5.818, 6.184], [8.962, 2.128, 6.669], [6.299, 1.18, 11.861], [3.354, 0.342, 16.602], [9.746, 4.379, 5.54], [3.961, 7.389, 8.897], [6.796, 8.162, 7.445], [7.65, 5.815, 6.589], [4.055, 0.388, 8.024], [0.745, 3.134, 7.446], [3.41, -0.021, 10.606], [5.018, 5.759, 22.448], [8.842, 5.697, 20.372], [0.466, 2.262, 12.225], [6.603, 3.704, 19.983], [5.018, 1.875, 23.921], [5.109, 6.05, 18.222], [3.268, 3.171, 23.551], [5.667, 8.901, 16.961], [1.518, 1.876, 23.924], [6.769, 8.422, 23.549], [10.268, -0.607, 22.163], [6.768, 1.922, 21.967], [3.492, 7.15, 18.95], [5.02, 7.128, 23.919], [5.018, 9.568, 23.973], [5.462, 10.106, 13.756], [3.266, 1.921, 21.966], [10.232, 3.926, 20.035], [3.268, 8.422, 23.549], [6.594, 2.227, 18.397], [6.766, 3.172, 23.551], [9.935, 7.266, 19.833], [8.655, 8.493, 20.434], [8.108, 0.438, 20.333], [3.268, -0.606, 22.159], [1.192, 2.623, 16.96], [8.516, 5.758, 22.449], [10.272, 7.172, 21.963], [6.087, 7.786, 18.845], [9.833, 4.744, 15.976], [10.268, 8.419, 23.55], [1.792, 0.009, 20.122], [3.269, 4.644, 22.162], [7.586, 6.049, 15.687], [3.285, 1.491, 18.045], [1.518, 5.758, 22.447], [4.819, 2.518, 19.963], [9.987, -0.071, 18.04], [6.785, -0.311, 18.35], [8.518, 7.127, 23.92], [8.518, 9.568, 23.978], [6.907, 9.178, 20.115], [1.554, 2.827, 19.893], [9.163, 7.558, 17.852], [10.269, 1.919, 21.969], [8.598, 5.722, 17.285], [1.9, 6.11, 18.159], [1.162, 1.22, 18.539], [-0.069, 5.294, 18.461], [5.019, 0.508, 22.448], [3.269, 7.171, 21.964], [1.518, 4.317, 23.974], [5.018, 4.318, 23.976], [3.251, 3.786, 20.203], [1.518, 0.508, 22.451], [8.519, 1.877, 23.924], [3.848, 9.482, 15.652], [3.403, 4.641, 18.454], [8.514, 4.318, 23.977], [6.767, 4.644, 22.161], [1.537, 5.419, 20.364], [6.772, 7.172, 21.964], [1.518, 7.126, 23.918], [6.77, -0.604, 22.161], [1.519, 9.567, 23.976], [3.052, 8.968, 19.811], [10.267, 3.172, 23.553], [3.991, 9.697, 18.166], [4.961, -0.219, 20.347], [1.758, -0.209, 17.014], [8.52, 0.509, 22.452], [10.266, 4.644, 22.163], [2.931, 3.38, 15.984], [6.962, 4.966, 18.34], [0.135, 8.899, 16.899], [1.018, 7.155, 16.518], [8.397, 3.266, 20.426], [0.887, 5.655, 15.112], [8.368, 2.145, 16.547], [6.305, 2.339, 16.176], [8.372, 1.11, 18.47], [3.867, 4.981, 10.223], [9.584, 5.927, 11.853], [4.064, 7.888, 13.576], [10.206, 2.806, 15.624], [0.242, 6.37, 13.743], [4.996, 0.976, 18.79], [1.925, 3.502, 11.742], [5.197, 0.706, 16.786], [9.928, 2.329, 18.774], [10.158, 1.841, 13.996], [5.085, 5.151, 20.366], [3.168, 1.496, 15.435], [5.08, 7.057, 16.597], [1.403, 3.848, 14.624], [7.204, 9.162, 15.816]]}, "run_times": ["melt and quench of 2 cells with the learned potential PET-MAD, 64 runs (168 atoms): 2,033 to 5,583 s each on 4 vCPUs (AMD EPYC, Intel Xeon).", "r²SCAN relaxation, 127 runs (168 atoms): 109 to 1,089 s each on 16 vCPUs (AMD EPYC, Intel Xeon).", "HSE06 single point, 3 runs (168 atoms): 490 to 1,494 s each on 16 vCPUs (AMD EPYC, Intel Xeon)."]}